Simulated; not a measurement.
{"material": "amorphous Ti₅₁Te₄₉ oxide", "nominal_atomic_percent": {"O": 66.67, "Te": 16.33, "Ti": 17.0}, "how_its_cells_were_made": "The learned potential PET-MAD-S 1.6 cooled 6 melts of about 100 atoms (starting temperature 3000 to 3300 K) at 65 to 73 K/ps, with its pressure corrected to DFT's, to 45% of their starting temperature, and then to 300 K in a few ps. VASP, in r²SCAN+rVV10 without spin, then relaxed each glass's atoms and volume at 0 K. Springs kept the hot anions from pairing. So fast a quench leaves more disorder than a real glass has, and the composition may really crystallise or unmix.", "cell": "Number 4 of 6. One cell's values scatter about the glass's.", "atoms_in_the_cell": {"O": 66, "Te": 16, "Ti": 17}, "structure": {"method": "A learned potential's quench, last relaxed in r²SCAN+rVV10 by our DFT code.", "cubic_cell_side_angstrom": 11.083, "positions_angstrom": {"O": [[10.91, 3.22, 2.07], [5.16, 9.48, 5.36], [8.55, 1.54, 6.36], [5.11, 5.47, 7.51], [10.14, 4.26, 8.05], [6.03, 7.4, 4.24], [1.6, 10.75, 8.5], [8.4, 3.69, 3.89], [10.61, 5.96, 1.9], [6.57, 7.4, 6.7], [7.37, 1.38, 0.49], [11.01, 6.92, 7.53], [0.2, 9.69, 10.82], [3.93, 10.14, 9.86], [10.73, 4.82, 4.75], [6.29, 11.04, 3.17], [2.02, 5.79, 0.88], [9.54, 10.89, 8.88], [7.16, 3.55, 7.34], [2.58, 9.44, 1.0], [2.3, 2.9, 1.36], [6.35, 4.97, 5.18], [5.76, 10.22, 0.69], [4.27, 4.33, 0.59], [10.23, 5.79, 10.24], [8.56, 4.0, 0.8], [7.78, 5.83, 8.67], [8.95, 8.13, 8.48], [4.0, 6.14, 2.84], [6.61, 2.15, 4.8], [1.57, 8.77, 6.03], [0.04, 3.28, 10.53], [5.46, 7.35, 0.64], [1.86, 4.66, 3.47], [6.35, 2.64, 2.18], [4.35, 3.52, 3.45], [10.44, 7.47, 4.85], [10.1, 1.02, 0.24], [1.87, 0.89, 10.89], [8.7, 5.94, 6.28], [7.06, 8.46, 2.33], [3.89, 0.79, 2.43], [8.1, 9.16, 4.79], [10.61, 2.21, 4.81], [1.66, 7.82, 2.9], [4.39, 0.2, 7.6], [2.49, 6.47, 7.57], [0.5, 0.27, 2.08], [2.36, 2.19, 7.73], [6.29, 8.48, 9.61], [4.7, 3.36, 9.08], [8.97, 0.35, 3.62], [1.94, 8.31, 9.62], [4.47, 8.84, 2.86], [6.68, 0.19, 9.36], [7.93, 7.18, 0.01], [4.83, 1.78, 0.12], [9.74, 9.66, 6.61], [4.7, 2.87, 6.31], [4.3, 8.53, 7.77], [1.97, 2.1, 4.14], [6.88, 9.94, 7.29], [8.47, 10.05, 0.21], [9.9, 9.14, 2.44], [6.55, 5.28, 2.42], [8.66, 2.32, 9.42]], "Te": [[10.5, 9.34, 8.34], [9.29, 5.95, 4.46], [3.8, 3.94, 7.54], [2.58, 0.44, 7.1], [6.64, 1.86, 6.7], [10.43, 2.6, 8.85], [9.87, 9.84, 4.21], [6.79, 3.2, 0.44], [3.81, 1.83, 4.07], [6.46, 6.61, 10.1], [3.37, 2.91, 10.76], [0.85, 7.19, 1.24], [1.09, 7.01, 5.99], [2.74, 9.51, 2.83], [3.35, 7.33, 8.96], [4.88, 7.66, 5.83]], "Ti": [[6.56, 3.92, 3.72], [3.12, 4.72, 2.19], [7.99, 8.76, 6.84], [8.29, 0.52, 10.08], [10.22, 4.57, 0.63], [8.88, 1.96, 4.6], [10.27, 10.4, 0.99], [5.64, 0.66, 1.55], [0.64, 1.71, 1.01], [9.67, 6.03, 8.53], [0.54, 3.42, 3.76], [2.17, 10.23, 10.36], [6.9, 5.3, 6.89], [5.6, 6.84, 2.44], [7.05, 8.88, 0.57], [6.33, 9.41, 3.83], [5.37, 10.11, 8.75]]}}, "density": {"method": "The volume that VASP's r²SCAN+rVV10 gave after the learned potential's quench.", "known_error": "It was 4% from the measured density (root mean square) in 45 oxide glasses and dense films.", "g_per_cm3": 4.77}, "thermal_conductivity": {"method": "Calculated by the harmonic theory of Allen and Feldman, in r²SCAN+rVV10 without spin, by our plane-wave PAW DFT code. That relaxed the cell's atoms again at its volume, to 0.003 eV/Å, and found its force constants by perturbation theory, at 500 eV and Γ. They were interpolated to 4×4×4 wavevectors, with the long-ranged forces of the Born charges. A mode's diffusivity sums its couplings to the others by the heat flux, and we gave that sum's delta function a Gaussian's standard deviation of 1.1 meV, which is four spacings of the lower half of the modes. The modes have Bose–Einstein statistics, and the structure is frozen at every temperature. Anharmonicity, the long free paths of sound waves, any electrons' heat and a film's interfaces are left out.", "known_error": "It usually reads low, and it failed its check on films. For about 55 bulk oxide glasses at room temperature, it gave a median 0.8 of the measured value, and 0.65 to 1.1 for eight in ten. About a quarter of those were measured as diffusivities, which we multiplied by our own heat capacities. For 19 oxide and nitride films the median was 0.8 too, but that range was 0.5 to 1.6, and it predicted the changes between one laboratory's films no better than assuming none. In–Zn and In–Ga–Zn oxides read 0.45 to 0.75, and no oxide of Hf or Zr could be checked. Other temperatures are nearly unchecked, and the cold values can be much lower still, as Si₃N₄'s was at 100 K.", "at_300_k_w_per_m_k": 0.684, "along_x_y_and_z_at_300_k_w_per_m_k": [0.736, 0.659, 0.658], "by_temperature_w_per_m_k": {"100 K": 0.332, "150 K": 0.463, "200 K": 0.56, "250 K": 0.631, "300 K": 0.684, "400 K": 0.753, "500 K": 0.792, "600 K": 0.816}}, "dielectric_response": {"method": "Perturbation theory in r²SCAN+rVV10 by our DFT code, on a shifted 2×2×2 mesh, with the ions' part from the harmonic modes at Γ. One soft mode can dominate that part in a cell.", "known_error": "These weren't themselves checked against measurements. In 356 oxide cells both constants were a median 2% above those of a method in VASP, whose static constant erred by about 25% against measured oxides. That one was 1.6 to 1.8 times too high for five of nine films with much La or Zr, and only 0.4 to 0.6 of the four highest measured constants, those of Nb₂O₅, SrTa₂O₆, LaLuO₃ and a bismuth borate.", "electronic_dielectric_constant": 4.92, "static_dielectric_constant": 23.7, "mean_born_charges_e": {"O": -2.39, "Te": 4.24, "Ti": 5.3}}, "run_times": ["r²SCAN+rVV10 relaxation, perturbation theory with a field and Allen–Feldman sums in our DFT code (99 atoms): 666 s on 16 vCPUs (AMD EPYC)."]}